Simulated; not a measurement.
{"formula": "BN", "space_group": "P6_3/mmc", "property": "a dopant's or impurity's charge states, levels and formation energy", "of": {"defect": "interstitial Ag"}, "series": ["Guests between the atoms in BN (P6_3/mmc)", "Ag between the atoms in different crystals"], "results": {"r²SCAN+rVV10": {"method": {"name": "r²SCAN+rVV10 supercell at one k-point, searched from several starting structures in PBEsol, corrected for its size, and set against HSE06's band edges, with the energies of the states that are stable or nearly so from a larger supercell of 200 atoms", "program": "VASP 6.6.1 for the supercells and the alignment of the band edges, and our DFT code for the host's permittivities, gap in HSE06 and competing phases, with our own scripts for the search, the relaxations and the size correction", "known_error": "As it's run here, against 10 measured levels of interstitials (all in Si or Ge), this method was 0.08 eV off on average, or 7% of the gap (18% at worst), where guessing mid-gap is 27% off. Any that it didn't find in the gap (2) count as at its edge. That passed our mark. As it's run here, against 33 measured levels of 4d and 5d metals on a site (21 in Si or Ge), this method was 0.18 eV off on average, or 14% of the gap (35% at worst), and mostly too high, where guessing mid-gap is 26% off. Any that it didn't find in the gap (5) count as at its edge. That passed our mark. The tests of the method as it's run here weren't blind: the calculation, and our rules for which values count, were refined after results on those cases had been seen, though nothing was fitted to them. Formation energies were checked only for 8 interstitial 3d metals in Si, and were 0.43 eV (16%) from measured ones on average, and mostly too low.", "formation_energies": "They are VASP's, all shifted by under 0.01 eV, which is our DFT code's difference from it on single points at a charge of +1, each with its own elements. That is because VASP's PAW files here are lighter."}, "values": {"host_band_gap_in_HSE06_eV": 5.51, "stable_charges": [1, 0, -1], "further_charges_may_be_stable": true, "transition_levels": [{"charges": "+1/0", "above_valence_band_eV": 4.01, "below_conduction_band_eV": 1.5}, {"charges": "0/-1", "above_valence_band_eV": 4.36, "below_conduction_band_eV": 1.16}], "formation_energy_with_fermi_level_at_valence_band_top_eV": {"+1": 1.09, "0": 5.1, "-1": 9.46}, "formation_energy_with_fermi_level_in_mid_gap_eV": 3.85, "growth_for_these_energies": {"favours_the_defect": "most", "chemical_potentials_from_elements_at_0_K_eV": {"Ag": 0.0}, "in_equilibrium_with": ["elemental Ag"]}, "unpaired_electrons": {"+1": 0, "0": 1, "-1": 0}, "capture_of_a_carrier": {"charge_before": 0, "captures": "hole", "zero_phonon_line_eV": 4.01, "relaxation_energy_eV": 0.71, "mean_phonon_energy_meV": 90, "huang_rhys_factor": 7.9, "classical_barrier_to_nonradiative_capture_eV": 3.83, "emission_peak_if_radiative_eV": 3.3, "emission_width_at_300_K_eV": 0.62}}, "bader_charges": {"method": "Bader's partition of r²SCAN+rVV10's density in our DFT code, on VASP's structures and spins, in units of e. They are usually much smaller than formal charges.", "by_the_cell's_charge": {"+1": {"guest": 0.59, "nearest_neighbours": [{"element": "B", "count": 3, "mean_charge": 2.28, "in_the_perfect_crystal": 2.31}, {"element": "N", "count": 3, "mean_charge": -2.24, "in_the_perfect_crystal": -2.31}]}, "0": {"guest": 0.12, "nearest_neighbours": [{"element": "B", "count": 3, "mean_charge": 2.25, "in_the_perfect_crystal": 2.31}, {"element": "N", "count": 3, "mean_charge": -2.27, "in_the_perfect_crystal": -2.31}]}, "−1": {"guest": -0.11, "nearest_neighbours": [{"element": "B", "count": 4, "mean_charge": 2.15, "in_the_perfect_crystal": 2.31}, {"element": "N", "count": 4, "mean_charge": -2.29, "in_the_perfect_crystal": -2.31}]}}}, "second_code": {"method": "Our DFT code repeated the stable states in r²SCAN+rVV10 as single points on VASP's structures and spins, with its own PAW files and its own energies of the elements. It then searched each for a lower electronic state, with the spin free and the atoms held. The structures, the band edges, any change in a larger supercell and any hydrogen-like estimate are taken from the first calculation, so those aren't checked.", "levels_above_valence_band": {"(+1/0)": {"VASP_eV": 4.01, "dft_eV": 4.06, "difference_as_percent_of_the_gap": 0.9}, "(0/−1)": {"VASP_eV": 4.36, "dft_eV": 4.34, "difference_as_percent_of_the_gap": -0.3}}, "formation_energy_from_the_elements_in_mid_gap": {"VASP_eV": 3.85, "dft_eV": 3.85, "difference_as_percent": 0.1}, "search_by_charge": {"+1": "It found no state more than 0.05 eV lower.", "0": "It found no state more than 0.05 eV lower.", "−1": "It found no state more than 0.05 eV lower."}}, "g0w0": {"method": "Our DFT code ran G₀W₀ from r²SCAN, without spin–orbit coupling, on the host's own cell, with a k-mesh of 6×6×2, and on the defect's closed shells, with the supercell's 96 sites and one k-point. A closed shell's quasiparticle gives the level with the atoms held, and our own code corrects that for the cell's size, taking its charge as a point. VASP's energy of the relaxation that follows is added where an electron leaves, and subtracted where one arrives. A level that takes several electrons at once is the mean of its steps. These levels weren't converged in the cell's size or checked against measurements, and a d or f level can depend strongly on the functional from which G₀W₀ starts.", "host's_gap_eV": 6.34, "levels": {"(+1/0)": {"r²SCAN+rVV10's_level_as_percent_of_HSE06's_gap": 73, "G₀W₀'s_level_above_its_valence_band_eV": 4.37, "as_percent_of_its_gap": 69, "steps": [{"from_charge": 1, "to_charge": 0, "G₀W₀'s_level_with_the_atoms_held_eV": 5.16, "r²SCAN+rVV10's_relaxation_energy_eV": 0.7, "change_in_a_larger_supercell_eV": -0.08}]}, "(0/−1)": {"r²SCAN+rVV10's_level_as_percent_of_HSE06's_gap": 79, "G₀W₀'s_level_above_its_valence_band_eV": 4.7, "as_percent_of_its_gap": 74, "steps": [{"from_charge": -1, "to_charge": 0, "G₀W₀'s_level_with_the_atoms_held_eV": 3.17, "r²SCAN+rVV10's_relaxation_energy_eV": 1.38, "change_in_a_larger_supercell_eV": 0.15}]}}}}, "HSE06": {"method": {"name": "HSE06 supercell at one k-point, with the atoms relaxed from where r²SCAN+rVV10 left them after a search in PBEsol, and also from where the other hybrid did, and corrected for its size, with r²SCAN+rVV10's changes of energy in a larger supercell of 200 atoms", "program": "Our DFT code, after the semilocal runs in VASP 6.6.1, with our own scripts for the search, the relaxations and the size correction", "known_error": "As it's run here, against 9 measured levels of interstitials (all in Si or Ge), this method was 0.13 eV off on average, or 12% of the gap (28% at worst), where guessing mid-gap is 26% off. Any that it didn't find in the gap (2) count as at its edge. That missed our pass mark, since it lacked over a fifth of the levels. It gave no value for 1 more. As it's run here, against 33 measured levels of 4d and 5d metals on a site (21 in Si or Ge), this method was 0.12 eV off on average, or 10% of the gap (32% at worst), and mostly too high, where guessing mid-gap is 26% off. Any that it didn't find in the gap (6) count as at its edge. That passed our mark. The tests of the method as it's run here weren't blind: the calculation, and our rules for which values count, were refined after results on those cases had been seen, though nothing was fitted to them."}, "values": {"host_band_gap_eV": 5.51, "stable_charges": [1, 0, -1], "further_charges_may_be_stable": true, "transition_levels": [{"charges": "+1/0", "above_valence_band_eV": 4.24, "below_conduction_band_eV": 1.27}, {"charges": "0/-1", "above_valence_band_eV": 4.33, "below_conduction_band_eV": 1.19}], "capture_of_a_carrier": {"charge_before": 0, "captures": "hole", "zero_phonon_line_eV": 4.24, "relaxation_energy_eV": 0.75, "mean_phonon_energy_meV": 93, "huang_rhys_factor": 8.1, "classical_barrier_to_nonradiative_capture_eV": 4.03, "emission_peak_if_radiative_eV": 3.49, "emission_width_at_300_K_eV": 0.64}}}, "DD-RSH-CAM": {"method": {"name": "DD-RSH-CAM supercell at one k-point, with the atoms relaxed from where r²SCAN+rVV10 left them after a search in PBEsol, and also from where the other hybrid did, and corrected for its size, with r²SCAN+rVV10's changes of energy in a larger supercell of 200 atoms", "program": "Our DFT code, after the semilocal runs in VASP 6.6.1, with our own scripts for the search, the relaxations and the size correction", "known_error": "As it's run here, against 9 measured levels of interstitials (all in Si or Ge), this method was 0.23 eV off on average, or 20% of the gap (54% at worst), and mostly too high, where guessing mid-gap is 26% off. Any that it didn't find in the gap (2) count as at its edge. That missed our pass mark, since it lacked over a fifth of the levels. It gave no value for 1 more. As it's run here, against 31 measured levels of 4d and 5d metals on a site (21 in Si or Ge), this method was 0.17 eV off on average, or 13% of the gap (32% at worst), and mostly too high, where guessing mid-gap is 25% off. Any that it didn't find in the gap (6) count as at its edge. That passed our mark. It gave no value for 2 more. The tests of the method as it's run here weren't blind: the calculation, and our rules for which values count, were refined after results on those cases had been seen, though nothing was fitted to them."}, "values": {"host_band_gap_eV": 6.73, "stable_charges": [1, 0, -1], "further_charges_may_be_stable": true, "transition_levels": [{"charges": "+1/0", "above_valence_band_eV": 5.15, "below_conduction_band_eV": 1.58}, {"charges": "0/-1", "above_valence_band_eV": 5.31, "below_conduction_band_eV": 1.42}], "capture_of_a_carrier": {"charge_before": 0, "captures": "hole", "zero_phonon_line_eV": 5.15, "relaxation_energy_eV": 0.86, "mean_phonon_energy_meV": 93, "huang_rhys_factor": null, "classical_barrier_to_nonradiative_capture_eV": 5.37, "emission_peak_if_radiative_eV": 4.29, "emission_width_at_300_K_eV": 0.68}}}}, "agreement": "The functionals r²SCAN+rVV10, HSE06 and DD-RSH-CAM agree that this defect can turn positive (a donor level) or negative (an acceptor level), and that it is stable at a charge of +1, 0 and −1. A level counts here however deep it is, and needn't dope the crystal. Further charges may be stable in each. Of the levels that can be compared, (+1/0) differs most: r²SCAN+rVV10, HSE06 and DD-RSH-CAM put it 73%, 77% and 77% of the way up their gaps, and differ by 4% of the gap. These results aren't independent: the hybrids start from r²SCAN+rVV10's structures and spins, or from each other's, and try no other charge, and r²SCAN+rVV10 takes HSE06's band edges.", "formation_energy_from_the_elements_in_mid_gap": {"about": "The guest comes from its element at 0 K, and any atom that it replaces returns to its own, so no compound limits their chemical potentials. The Fermi level is in the middle of HSE06's gap, and each method has its own lowest charge there. The elements have r²SCAN's structures and magnetic orders in each method, but for weak moments and moves worth under 0.05 eV, and any change that r²SCAN found in a larger supercell is added in each. Unless it's noted otherwise, the r²SCAN and rev-vdW-DF2 values are VASP's, shifted by our DFT code's difference from it on single points in r²SCAN. The HSE06 value comes from the same code and supercells as its levels, with no dispersion forces. The rev-vdW-DF2 value comes from single points in VASP on r²SCAN's structures and spins, at each charge within 0.5 eV of the lowest in r²SCAN. HSE06's and rev-vdW-DF2's formation energies haven't been checked against measurements.", "r²SCAN+rVV10": {"program": "VASP, shifted towards our DFT code", "charge": 1, "energy_eV": 3.85}, "HSE06": {"program": "our DFT code", "charge": 1, "energy_eV": 4.06, "by_charge_with_fermi_level_at_valence_band_top_eV": {"+1": 1.3, "0": 5.54, "−1": 9.87}}, "rev-vdW-DF2": {"program": "VASP, shifted towards our DFT code", "charge": 1, "energy_eV": 3.84}, "agreement": {"on_the_sign": "they agree", "spread_eV": 0.22, "spread_as_percent_of_the_mean_size": 6}}, "explaining_quantities": {"about": "These are for the first supercell, and the charges that came out stable, except those whose energy is only an estimate. Each functional relaxes from the last one's structure, and stops once it's predicted to gain under 8 meV more (16 in r²SCAN, after its first step), so distances may be a few hundredths of an Å off its own minimum, or still the last one's. One k-point can split bonds that should be equal, by as much as 6% for a soft centre in a narrow gap, and so a splitting of that size doesn't show a real distortion. A guest's move off its site may be false too. Orbitals are Kohn–Sham ones at the supercell's one k-point, which misses the band edges, and count from that functional's own valence-band top with no correction for the cell's charge, so they aren't transition levels. The nearest atoms needn't all be bonded.", "host_band_edges_on_r²SCAN+rVV10's_structure_with_the_mean_potentials_aligned": {"r²SCAN+rVV10": {"valence_band_top_eV": 0.0, "conduction_band_bottom_eV": 4.76}, "HSE06": {"valence_band_top_eV": -0.55, "conduction_band_bottom_eV": 4.96}}, "host_static_permittivity_in_r²SCAN_principal_values": [3.2, 6.3, 6.3], "r²SCAN+rVV10": {"moments_and_shares": "within VASP's atomic spheres", "by_charge": {"+1": {"nearest_atoms_Å": {"N": [2.19, 2.37, 2.42], "B": [2.22, 2.41, 2.44]}, "largest_move_of_a_host_atom_Å": 0.53, "the_cell's_moment_μB": 0, "highest_filled_orbital": {"eV": -0.08, "percent_on_the_guest": 5}, "lowest_empty_orbital": {"eV": 4.25, "percent_on_the_guest": 56}}, "0": {"nearest_atoms_Å": {"B": [2.21, 2.41, 2.42], "N": [2.37, 2.54, 2.58]}, "largest_move_of_a_host_atom_Å": 0.7, "the_cell's_moment_μB": 1, "moment_on_the_guest_μB": 0.3, "highest_filled_orbital": {"eV": 3.53, "percent_on_the_guest": 54}, "lowest_empty_orbital": {"eV": 4.15, "percent_on_the_guest": 54}}, "-1": {"nearest_atoms_Å": {"B": [2.3, 2.31, 2.33, 2.33], "N": [2.58, 2.64, 2.66, 2.7]}, "largest_move_of_a_host_atom_Å": 1.16, "the_cell's_moment_μB": 0, "highest_filled_orbital": {"eV": 2.25, "percent_on_the_guest": 37}, "lowest_empty_orbital": {"eV": 4.88, "percent_on_the_guest": 10}}}}, "HSE06": {"moments_and_shares": "Hirshfeld's and Voronoi's, in our DFT code", "by_charge": {"+1": {"nearest_atoms_Å": {"N": [2.17, 2.34, 2.38], "B": [2.2, 2.38, 2.41]}, "largest_move_of_a_host_atom_Å": 0.49, "the_cell's_moment_μB": 0, "highest_filled_orbital": {"eV": -0.07, "percent_on_the_guest": 3}, "lowest_empty_orbital": {"eV": 5.33, "percent_on_the_guest": 30}}, "0": {"nearest_atoms_Å": {"B": [2.18, 2.38, 2.39], "N": [2.31, 2.54, 2.57]}, "largest_move_of_a_host_atom_Å": 0.66, "the_cell's_moment_μB": 1, "moment_on_the_guest_μB": 0.37, "highest_filled_orbital": {"eV": 3.99, "percent_on_the_guest": 36}, "lowest_empty_orbital": {"eV": 5.16, "percent_on_the_guest": 33}}, "-1": {"nearest_atoms_Å": {"B": [2.25, 2.3, 2.3, 2.3], "N": [2.58, 2.59, 2.63, 2.63]}, "largest_move_of_a_host_atom_Å": 1.15, "the_cell's_moment_μB": 0, "highest_filled_orbital": {"eV": 2.49, "percent_on_the_guest": 24}, "lowest_empty_orbital": {"eV": 5.64, "percent_on_the_guest": 5}}}}, "DD-RSH-CAM": {"moments_and_shares": "Hirshfeld's and Voronoi's, in our DFT code", "by_charge": {"+1": {"nearest_atoms_Å": {"N": [2.28, 2.37, 2.38, 2.6, 2.61, 2.71], "B": [2.29, 2.4, 2.41, 2.61, 2.63, 2.73]}, "largest_move_of_a_host_atom_Å": 0.44, "the_cell's_moment_μB": 0, "highest_filled_orbital": {"eV": -0.06, "percent_on_the_guest": 3}, "lowest_empty_orbital": {"eV": 6.56, "percent_on_the_guest": 29}}, "0": {"nearest_atoms_Å": {"B": [2.18, 2.4, 2.4], "N": [2.32, 2.53, 2.56]}, "largest_move_of_a_host_atom_Å": 0.66, "the_cell's_moment_μB": 1, "moment_on_the_guest_μB": 0.37, "highest_filled_orbital": {"eV": 4.38, "percent_on_the_guest": 37}, "lowest_empty_orbital": {"eV": 6.41, "percent_on_the_guest": 32}}, "-1": {"nearest_atoms_Å": {"B": [2.25, 2.33, 2.33, 2.33], "N": [2.57, 2.57, 2.62, 2.64]}, "largest_move_of_a_host_atom_Å": 1.16, "the_cell's_moment_μB": 0, "highest_filled_orbital": {"eV": 2.97, "percent_on_the_guest": 25}, "lowest_empty_orbital": {"eV": 6.89, "percent_on_the_guest": 4}}}}}, "structure": {"host": {"relaxed_in": "r²SCAN+rVV10", "relaxed_by": "our DFT code", "cell": {"a": 2.501, "c": 6.529}, "sites": [["B", "2c", "1/3", "2/3", 0.25], ["N", "2d", "1/3", "2/3", 0.75]], "starting_structure": "a measured one from the Crystallography Open Database"}, "defect_in_r²SCAN+rVV10": {"supercell_vectors_Å": [[3.751, -6.497, 6.529], [-7.502, 0.0, 6.529], [-5.001, -8.662, 0.0]], "the_16_nearest_atoms_from_the_guest_by_charge_Å": {"+1": [["N", -0.47, -0.22, -2.13], ["B", -0.49, -0.24, 2.16], ["N", 0.79, -0.95, 2.03], ["B", 0.81, -0.97, -2.06], ["N", -0.47, 1.23, 2.03], ["B", -0.47, 1.25, -2.04], ["B", -1.73, -0.96, -1.96], ["N", -1.73, -0.95, 1.99], ["B", 2.06, -0.22, 1.91], ["N", 2.05, -0.22, -1.93], ["B", 0.79, 1.96, 1.92], ["N", 0.79, 1.95, -1.94], ["N", 2.04, 1.22, 1.87], ["B", 2.05, 1.23, -1.89], ["B", 0.79, -2.41, 1.84], ["N", 0.79, -2.4, -1.9]], "0": [["B", -0.49, -0.26, 2.14], ["N", -0.49, -0.26, -2.3], ["B", -0.48, 1.2, -2.03], ["B", 0.78, -0.99, -2.06], ["N", 0.79, -1.0, 2.2], ["N", -0.49, 1.22, 2.22], ["B", -1.73, -0.98, -2.02], ["N", 2.04, -0.25, -1.97], ["N", 0.78, 1.92, -1.98], ["B", 2.03, -0.26, 2.02], ["N", -1.75, -0.99, 2.06], ["B", 0.77, 1.92, 2.04], ["B", 2.04, 1.2, -1.91], ["N", 2.02, 1.19, 1.99], ["N", -1.73, 1.91, -1.86], ["N", 0.78, -2.43, -1.91]], "-1": [["B", -0.07, 0.07, 2.29], ["B", -0.02, -1.31, -1.91], ["B", -1.2, 0.76, -1.85], ["B", 1.17, 0.76, -1.87], ["N", -0.07, -1.38, 2.18], ["N", -0.02, 0.07, -2.64], ["N", 1.2, 0.8, 2.24], ["N", -1.33, 0.8, 2.21], ["N", 1.24, -2.09, -1.79], ["N", 2.48, 0.06, -1.75], ["N", -1.27, -2.09, -1.82], ["N", -2.51, 0.06, -1.76], ["N", -1.25, 2.24, -1.74], ["N", 1.22, 2.24, -1.78], ["B", 1.19, -2.11, 1.98], ["B", 2.44, 0.07, 2.03]]}}}, "notes": {"on all the methods": ["Charges from +3 to −1 were calculated, in a supercell of 96 atoms whose images lie 9.9 Å apart. There, at one mean-value k-point, away from Γ, VASP relaxed 32 defect structures with PBEsol, and then, with r²SCAN+rVV10, the best at each charge that the defect held. A relaxation stops, often at its first step in the second functional, once it is predicted to gain under 4 meV more in the first or 8 meV in the second (16 after its first step), and that gain is counted. One that runs out of steps may have up to 50 meV left. The size correction (after Kumagai and Oba) uses a static permittivity of 3.2 to 6.3 by axis. Of the structures in PBEsol, 20 began from random places, at charges of +1, 0 and −1. Where PBEsol left other forms near the best there, the lowest few were relaxed in r²SCAN+rVV10 too. Last, one in PBEsol began from the best structure of a nearby charge. That stage, with its finds carried to nearby charges, lowered the first supercell's own state by 0.53 eV at −1. Since the first supercell's size can decide between close structures, three more of them, at charges of +1 and 0, were relaxed in r²SCAN+rVV10 in a larger one too. No clearly lower state came of that.", "Only its likeliest places and some random ones were calculated, so a lower one may have been missed.", "A guest that takes a host atom's site, and leaves that atom between the others, can count as this defect too, but the search often misses such forms. The values aren't compared with those of the two as separate defects, which may cost less.", "Only the nearest neighbours are listed, so longer bonds may be left out.", "Every value leaves out spin–orbit coupling, which in r²SCAN+rVV10 hardly changes the host's gap.", "The host was relaxed with its symmetry kept. On a coarser k-mesh that both codes took, VASP's gap with the supercell's PAW files differs from our DFT code's in HSE06 by −0.008 eV (−0.1%), and in DD-RSH-CAM by −0.008 eV (−0.1%).", "DD-RSH-CAM's share of exact exchange comes from the electronic permittivity in r²SCAN, and wasn't made self-consistent. Fitted to the screening in the random-phase approximation on r²SCAN's bands, its inverse range is 1.42 Å⁻¹.", "The search can still miss a lower structure. In 91 settled defects of a random sample, twelve further random starting structures at each charge that they held lowered the least energy at some Fermi level by over 0.1 eV in 11, in r²SCAN's first supercell. The median of those falls was 0.4 eV (17% of the gap), and the largest 1.9 eV. Counting unstable charges too, 27 of 424 states fell by over 0.1 eV. This record's values include no such further random structures.", "To scale any error here, 0.1 eV is 1.8% of this crystal's gap in HSE06. The tests and other runs of ours that the methods' notes cite mostly used earlier builds of the programs."], "on r²SCAN+rVV10": ["Aligned by the mean electrostatic potential, HSE06's valence-band top lies 0.55 eV below r²SCAN+rVV10's, and its conduction-band bottom 0.21 eV above r²SCAN+rVV10's, whose gap is 4.76 eV with the supercell's settings. Unless it is said below, a deep level stays put while those edges move, so its depth changes by that edge's shift.", "With r²SCAN+rVV10, VASP also relaxed the states that are stable or nearly so in a larger supercell, of 200 atoms whose images lie 12.5 Å apart, and corrected them likewise. That changed their energies by −0.06 eV at +1, −0.14 eV at 0 and +0.01 eV at −1. The results include those changes, while the structures and the relaxation that follows a capture are the first cell's. Any other charge takes the change of the nearest one that was repeated. Counting from the valence-band top, the first cell alone gave (+1/0) at 4.09 eV; (0/−1) at 4.21 eV. A still larger cell might move (0/−1) by up to as much again, either way.", "At a charge of +1, it has 3 N at 2.19 to 2.42 Å and 3 B at 2.22 to 2.44 Å. At a charge of 0, with one unpaired electron and 51% of the atoms' spin on one Ag, it has 3 B at 2.21 to 2.42 Å and 3 N at 2.37 to 2.58 Å. At a charge of −1, it has 4 B at 2.30 to 2.33 Å and 4 N at 2.58 to 2.70 Å, and one N atom has moved 1.2 Å away from it.", "At a charge of 0 the defect can capture a hole from the valence-band top, which frees 4.01 eV. The atoms then move, by 1.7 amu^½ Å in mass-weighted distance, and give 0.71 eV to phonons, so the emission peaks at 3.30 eV. Of that relaxation, 0.14 eV is the correction for the cell's size, mostly for the ions' polarisation beyond it. The motion and its forces are only those within the cell. By the forces that set off that motion, the phonons' mean energy is 90 meV, and so the Huang–Rhys factor is 7.9. That makes the band 0.60 eV wide at half its height in the cold, and 0.62 eV at 300 K. The two states' parabolas cross 3.8 eV up, which is the classical barrier to capture without light. Any error in HSE06's gap passes into these energies. Stiff modes rule the phonons' mean energy, so the Huang–Rhys factor is a lower bound. This isn't the light of a transition within Ag's own d or f shells, which wasn't calculated. In our tests of an earlier version of this method in GaN, emission peaks were 0.15 to 0.9 eV too low, or 4 to 26% of its gap.", "Each layer's mean position in its plane was held, since in a supercell one defect can make whole layers slide, as it couldn't in a large crystal. Where Ag has a partly filled d or f shell, its levels are less sure, since r²SCAN misplaces such a shell. The search stops at a charge of −1, though the defect may have room for more electrons. So a level may be missing, and the formation energy too high where the Fermi level is high.", "HSE06 often makes so wide a gap too narrow, by a few tenths of an eV or, in the widest, by over 2 eV, so levels may lie further from one edge or both than is given, and one just inside the true gap may be missed. The edges' error also passes into the formation energies of charged states, and of those with a shallow or localised carrier.", "The chemical potentials rest on energies at 0 K in r²SCAN+rVV10, by our DFT code, of the elements, the host and any competing phases, each relaxed within its symmetry and searched for lower magnetic states in small cells. Those phases were picked from lists of known and predicted crystals by earlier calculations and learned potentials' estimates, so one may have been missed. Unmeasured cells that seem to be only the host with a little of the guest weren't counted."], "on HSE06": ["Our DFT code then relaxed the perfect cell and four of the defect's structures in HSE06, on the same lattice but without dispersion forces. The perfect cell's atoms hardly moved. The valence-band top is the perfect cell's highest level, moved by HSE06's step from its k-point to the true top, and the gap of 5.5 eV is HSE06's by our DFT code.", "At each structure's end our DFT code searched for a lower electronic state, with the net spin free. The atoms were held in that search, so it can miss a state that is lower only once they have moved. For the states that count it found none more than 0.03 eV lower.", "At a charge of +1 the defect was also relaxed from the structure and spin that it has in DD-RSH-CAM, which gave no clearly lower state that it holds tightly.", "With r²SCAN+rVV10, VASP also relaxed the states that are stable or nearly so in a larger supercell, of 200 atoms whose images lie 12.5 Å apart, and corrected them likewise. That changed their energies by −0.06 eV at +1, −0.14 eV at 0 and +0.01 eV at −1. HSE06 wasn't run in that cell, and its energies at those charges are given the same changes. A still larger cell might move a level by up to as much again, either way. Any other charge takes the change of the nearest one that was repeated.", "As the Fermi level rises through the gap, the defect's charge goes from +1 to 0, then −1. (+1/0) lies 4.24 eV above the valence-band top and 1.27 eV below the conduction-band bottom. (0/−1) lies 4.33 eV above the valence-band top and 1.19 eV below the conduction-band bottom.", "Counting from the valence-band top, the study from r²SCAN+rVV10's energies, in the same gap, has (+1/0) at 4.01 eV; (0/−1) at 4.36 eV.", "At a charge of +1, it has 3 N at 2.17 to 2.38 Å and 3 B at 2.20 to 2.41 Å. At a charge of 0, with one unpaired electron and 37% of the atoms' spin on one Ag, it has 3 B at 2.18 to 2.39 Å and 3 N at 2.31 to 2.57 Å. At a charge of −1, it has 4 B at 2.25 to 2.30 Å and 4 N at 2.58 to 2.63 Å, and one N atom has moved 1.2 Å away from it.", "The defect's own relaxation in HSE06 gained 0.02 eV at +1, 0.02 eV at 0 and 0.06 eV at −1.", "At a charge of 0 the defect can capture a hole from the valence-band top, which frees 4.24 eV. The atoms then move, by 1.8 amu^½ Å in mass-weighted distance, and give 0.75 eV to phonons, so the emission peaks at 3.49 eV. Of that relaxation, 0.14 eV is the correction for the cell's size, mostly for the ions' polarisation beyond it. The motion and its forces are only those within the cell. By the forces that set off that motion, the phonons' mean energy is 93 meV, and so the Huang–Rhys factor is 8.1. That makes the band 0.62 eV wide at half its height in the cold, and 0.64 eV at 300 K. The two states' parabolas cross 4.0 eV up, which is the classical barrier to capture without light. Any error in HSE06's gap passes into these energies. Stiff modes rule the phonons' mean energy, so the Huang–Rhys factor is a lower bound. This isn't the light of a transition within Ag's own d or f shells, which wasn't calculated. This hybrid's light, as it's calculated here, wasn't checked against measurement.", "Each layer's mean position in its plane was held, since in a supercell one defect can make whole layers slide, as it couldn't in a large crystal. Where Ag has a partly filled d or f shell, its levels are less sure, since its starting structures and spins come from semilocal functionals, and a hybrid too can misplace such a shell. The search stops at a charge of −1, though the defect may have room for more electrons. So a level may be missing where the Fermi level is high.", "The charge 0 is stable by only 0.04 eV, which is within this method's error, so it may not be stable at all. HSE06 often makes so wide a gap too narrow, by a few tenths of an eV or, in the widest, by over 2 eV, so levels may lie further from one edge or both than is given, and one just inside the true gap may be missed."], "on DD-RSH-CAM": ["Our DFT code then relaxed the perfect cell and four of the defect's structures in DD-RSH-CAM, on the same lattice but without dispersion forces. The perfect cell's atoms hardly moved. The valence-band top is the perfect cell's highest level, moved by DD-RSH-CAM's step from its k-point to the true top, and the gap of 6.7 eV is DD-RSH-CAM's by our DFT code. DD-RSH-CAM's share of exact exchange falls from 100% at short range to 26% at long range, which is the inverse of the crystal's electronic permittivity, and is half way between at 0.3 Å.", "At each structure's end our DFT code searched for a lower electronic state, with the net spin free. The atoms were held in that search, so it can miss a state that is lower only once they have moved. For the states that count it found none more than 0.03 eV lower.", "At a charge of +1 the defect was also relaxed from the structure and spin that it has in HSE06, which gave no clearly lower state that it holds tightly.", "With r²SCAN+rVV10, VASP also relaxed the states that are stable or nearly so in a larger supercell, of 200 atoms whose images lie 12.5 Å apart, and corrected them likewise. That changed their energies by −0.06 eV at +1, −0.14 eV at 0 and +0.01 eV at −1. DD-RSH-CAM wasn't run in that cell, and its energies at those charges are given the same changes. A still larger cell might move a level by up to as much again, either way. Any other charge takes the change of the nearest one that was repeated.", "As the Fermi level rises through the gap, the defect's charge goes from +1 to 0, then −1. (+1/0) lies 5.15 eV above the valence-band top and 1.58 eV below the conduction-band bottom. (0/−1) lies 5.31 eV above the valence-band top and 1.42 eV below the conduction-band bottom.", "Counting from the valence-band top, the study from r²SCAN+rVV10's energies, in HSE06's gap of 5.5 eV, has (+1/0) at 4.01 eV; (0/−1) at 4.36 eV. That puts (+1/0) 1.50 eV and (0/−1) 1.16 eV below HSE06's conduction-band bottom.", "At a charge of +1, it has 6 N at 2.28 to 2.71 Å and 6 B at 2.29 to 2.73 Å. At a charge of 0, with one unpaired electron and 37% of the atoms' spin on one Ag, it has 3 B at 2.18 to 2.40 Å and 3 N at 2.32 to 2.56 Å. At a charge of −1, it has 4 B at 2.25 to 2.33 Å and 4 N at 2.57 to 2.64 Å, and one N atom has moved 1.2 Å away from it.", "The defect's own relaxation in DD-RSH-CAM gained 0.07 eV at +1, 0.04 eV at 0 and 0.10 eV at −1.", "At a charge of 0 the defect can capture a hole from the valence-band top, which frees 5.15 eV. The atoms then move, by 4.7 amu^½ Å in mass-weighted distance, and give 0.86 eV to phonons, so the emission peaks at 4.29 eV. Of that relaxation, 0.15 eV is the correction for the cell's size, mostly for the ions' polarisation beyond it. The motion and its forces are only those within the cell. By the forces that set off that motion, the phonons' mean energy is 93 meV. That makes the band 0.66 eV wide at half its height in the cold, and 0.68 eV at 300 K. The two states' parabolas cross 5.4 eV up, which is the classical barrier to capture without light. Any error in DD-RSH-CAM's gap passes into these energies. Stiff modes rule the phonons' mean energy, and far softer ones the atoms' motion, so that Huang–Rhys factor can't be trusted. This isn't the light of a transition within Ag's own d or f shells, which wasn't calculated. This hybrid's light, as it's calculated here, wasn't checked against measurement.", "Each layer's mean position in its plane was held, since in a supercell one defect can make whole layers slide, as it couldn't in a large crystal. Where Ag has a partly filled d or f shell, its levels are less sure, since its starting structures and spins come from semilocal functionals, and a hybrid too can misplace such a shell. The search stops at a charge of −1, though the defect may have room for more electrons. So a level may be missing where the Fermi level is high.", "The charge 0 is stable by only 0.08 eV, which is within this method's error, so it may not be stable at all."]}, "run_times": ["HSE06 single point, with a search for lower states, in our DFT code (96 atoms): 127 s on 8 vCPUs (AMD EPYC).", "HSE06 relaxation, with a search for lower states, in our DFT code (96 atoms): 59 s on 8 vCPUs (AMD EPYC).", "HSE06 band edges of the host in our DFT code (4 atoms): 4 s on 16 vCPUs (AMD EPYC).", "HSE06 relaxation, with a search for lower states, in our DFT code, 4 runs (97 atoms): 12 to 20 s each on one H200.", "DD-RSH-CAM single point, with a search for lower states, in our DFT code (96 atoms): 214 s on 8 vCPUs (AMD EPYC).", "DD-RSH-CAM relaxation, with a search for lower states, in our DFT code (96 atoms): 92 s on 8 vCPUs (AMD EPYC).", "DD-RSH-CAM band edges of the host in our DFT code (4 atoms): 5 s on 16 vCPUs (AMD EPYC).", "DD-RSH-CAM relaxation, with a search for lower states, in our DFT code, 4 runs (97 atoms): 22 to 32 s each on one H200.", "HSE06 single point, with a search for lower states, in our DFT code (97 atoms): 8 s on one H200.", "DD-RSH-CAM single point, with a search for lower states, in our DFT code (97 atoms): 11 s on one H200.", "HSE06 single point of a reference in our DFT code (1 atoms): 20 s on 8 vCPUs (AMD EPYC).", "r²SCAN+rVV10 single point, with a search for lower states, in our DFT code, 4 runs (96 to 97 atoms): 42 to 82 s each on 8 vCPUs (AMD EPYC, Intel Xeon).", "r²SCAN+rVV10 single point of a reference in our DFT code (1 atoms): 6 s on 8 vCPUs (AMD EPYC).", "G₀W₀ of the host in our DFT code (4 atoms): 4 s on 32 vCPUs (AMD EPYC).", "G₀W₀ of a doped supercell in our DFT code, 2 runs (97 atoms): 46 to 117 s each on 16 vCPUs (AMD EPYC)."]}